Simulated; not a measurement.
{"formula": "Sr2As2O7", "space_group": "C2/m", "property": "effective masses", "method": {"name": "r²SCAN without spin–orbit coupling or phonons, as the bare bands' conductivity masses, averaged over each edge's carriers at 300 K", "program": "The DFT code and BoltzTraP2 26.3.1", "known_error": "We have no test on bands as narrow as its holes', whose masses depend strongly on the functional, and whose real carriers often hop as small polarons, while in our tests the electrons' masses of 12 semiconductors were 8% off HSE06's."}, "notes": ["A carrier's mass is the harmonic mean over directions.", "The distance to the next band is the least at one k-point, among the states within 0.1 eV of the edge.", "Coordinates of k are in the reciprocal axes of the conventional cell.", "The remaining notes are on the crystal's structure and ground state.", "The gap in r²SCAN is typically 20 to 30% too narrow, by our tests."], "values": {"electron_mass_mₑ": 0.51, "electron_masses_by_direction_mₑ": {"at 5° from [10−1]": 0.4, "along b": 0.59, "at 25° from the normal to the ab plane": 0.6}, "electron_density_of_states_mass_mₑ": 0.51, "effective_density_of_conduction_states_at_300_K_per_cm3": 9.2e+18, "conduction_bottom_at": "Γ", "distance_to_the_next_conduction_band_eV": 2.54, "hole_mass_mₑ": 3.8, "hole_masses_by_direction_mₑ": {"along b": 2.5, "normal to the ab plane": 3.5, "along a": 10}, "hole_density_of_states_mass_mₑ": 4.4, "effective_density_of_valence_states_at_300_K_per_cm3": 2.3e+20, "valence_top_at": "zone-boundary point k = (0, 0, 0.5)", "distance_to_the_next_valence_band_eV": 0.07}, "structure": {"cell": {"a": 7.384, "b": 9.842, "c": 5, "beta": 100.58}, "sites": [["Sr", "4g", 0, 0.3047, 0], ["As", "4i", 0.2199, 0, 0.4143], ["O", "2c", 0, 0, 0.5], ["O", "4i", 0.367, 0, 0.7099], ["O", "8j", 0.2317, 0.1417, 0.2342]], "relaxed_in": "r²SCAN", "starting_structure": "a calculated one, made by putting other elements into a structure from the Materials Project or the Crystallography Open Database and relaxing it with the learned potential PET-OMat"}, "ground_state": {"method": "r²SCAN", "program": "dft", "energy_above_hull_meV_per_atom": 38, "magnetic_order": "none"}, "run_times": {"this_property": ["r²SCAN single point with band energies (11 atoms, 48 k-points, bands at 97 k-points): 10 s on 4 vCPUs (AMD EPYC).", "r²SCAN single point with band energies, 4 runs (11 atoms, 48 k-points): from 9 s (bands at 215 k-points) to 13 s (bands at 320 k-points) on 16 vCPUs (AMD EPYC), summing to 45 s.", "BoltzTraP2, band interpolation and Boltzmann transport (11 atoms, 5 bands, 567 irreducible k-points): 9 s on 4 vCPUs (AMD EPYC).", "Together these used 13 vCPU-minutes."]}}